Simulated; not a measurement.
{"material": "amorphous AlScO₃ on GaAs", "family": "amorphous insulators on silicon, germanium and other cubic channels", "design": {"channel": "GaAs", "host": "Al", "guest": "Sc", "share": 0.5, "nitrogen": 0}, "what": "one periodic stack of amorphous AlScO₃ and GaAs(001), with two interfaces", "formula": "Al29Ga48Sc29As40O99", "method": "A stack is periodic, with two abrupt interfaces on GaAs(001), and has no native oxide, interlayer, hydrogen or fixed charge. Both of the channel's faces end in Ga. The insulator has just enough extra anions to take the electrons of the faces' cut bonds. The insulator was melted and quenched between the faces by the learned potential PET-MAD, with every mass set to 25 u, under restraints that keep the channel whole, its back bonds free of anions, the anions apart and the film unpolarised. Then r²SCAN relaxed it for up to about eight steps at one k-point, with the channel's inner planes held, and lined up the two sides by the potentials at their atoms. The insulator's edges are medians over 6 cells of the glass alone, which PET-MAD quenched and r²SCAN relaxed. They are from PBE0 with 1/ε∞ of exact exchange, in one snapshot of PET-MAD's zero-point and 300 K vibrations. The channel's edges are HSE06's at r²SCAN's lattice, with the valence edge raised as spin–orbit coupling raises r²SCAN's. The code is our DFT code, but for the channel's lattice and spin–orbit shift and the glass's ε∞, which are VASP's.", "check_against_measurements": {"summary": "This method failed its check, against internal photoemission from one group on 12 channels and photoemission from seven groups on silicon. Between channels, a change in the insulator's conduction edge over the channel's valence edge was 0.68 eV off (root mean square), where 0.5 was allowed and predicting no change gives 0.70. A change of insulator was 0.69 eV off for electrons, against 0.64, and 0.87 for holes, against 0.92. Without silica, both were about twice as far off as predicting no change. Against internal photoemission, the conduction edges of insulators other than silica lay 0.5 eV too low on silicon, on average, and 0.5 eV too high on germanium. Barriers for holes were 0.7 eV too high on average, and Al₂O₃'s and HfO₂'s on silicon 0.9 to 2.3 eV too high. Nine of the alloy channels weren't compared, SiGe among them. The channel's gap, which the barrier for electrons subtracts, is unchecked, as are the density, the permittivity and the bonds.", "properties": {}}, "caveats": ["The potential feels no long-range field, and it sets where the ions near the interface end up, and so the interface's dipole. Melting eight pairs again in r²SCAN moved their mean barriers by up to 0.7 eV, and the standard errors leave that out.", "A stack has a gap if r²SCAN gives it over 0.3 eV at its one k-point. The others are averaged in, and the mean is unsound if they are the majority.", "By our own rule, a cell is partly crystallised if its cations' strongest Bragg peak is over half a perfect crystal's. Glassy ones have 0.15 to 0.4 of it, and some lie between.", "The hybrid's gaps of these glasses can miss those of real films by about 2 eV either way. Silica's is 9.9 eV against a measured 8.9 (Afanas'ev and Stesmans, 2000)."], "against_photoemission": "This very pair wasn't compared. In the check's Al₂O₃ on GaAs, the insulator's conduction edge over the channel's valence edge is 0.12 eV below one group's measured value, and the barrier for holes is 1.19 eV above what follows from that group's gap of the insulator. In the check's AlLaO₃ on GaAs, the insulator's conduction edge over the channel's valence edge is 0.48 eV above one group's measured value, and the barrier for holes is 0.13 eV below what follows from that group's gap of the insulator. This design may miss by another amount.", "this_stack": {"electron_barrier_ev": 2.288, "hole_barrier_ev": 3.017, "r2scan_gap_at_one_k_point_ev": 1.708}, "mean_of_all_stacks": {"electron_barrier_ev": 2.325, "hole_barrier_ev": 2.975, "percent_with_a_gap": 100.0}, "partly_crystallised": false, "strongest_bragg_peak_of_the_cations": 0.194, "mean_atom_of_the_channel_faces": {"bonds_to_insulator_anions": 2.0, "bonds_to_insulator_cations": 0.188, "bonds_along_the_face": 0.0, "share_with_under_four_bonds": 0.0}, "largest_force_left_ev_angstrom": 0.056, "quench_ps": 14.1, "structure_from_learned_potential": {"lattice_angstrom": [[11.336, 0.0, 0.0], [0.0, 11.336, 0.0], [0.0, 0.0, 31.898]], "sites_fractional": [["Ga", 0.0121, 0.0145, 0.4423], ["Ga", 0.2785, 0.2675, 0.4532], ["Ga", 0.0073, 0.5011, 0.445], ["Ga", 0.2919, 0.7867, 0.4428], ["Ga", 0.5151, 0.9751, 0.451], ["Ga", 0.7909, 0.2919, 0.4478], ["Ga", 0.4831, 0.494, 0.4412], ["Ga", 0.79, 0.7922, 0.4465], ["As", 0.1397, 0.3762, 0.4037], ["As", 0.3872, 0.1216, 0.4083], ["As", 0.1388, 0.885, 0.4008], ["As", 0.377, 0.6321, 0.3976], ["As", 0.6362, 0.3848, 0.4019], ["As", 0.8782, 0.1381, 0.4017], ["As", 0.6401, 0.8784, 0.3996], ["As", 0.8868, 0.6371, 0.4035], ["Ga", 0.0071, 0.2565, 0.357], ["Ga", 0.2602, 0.0107, 0.357], ["Ga", 0.01, 0.7564, 0.3565], ["Ga", 0.2516, 0.5023, 0.3554], ["Ga", 0.5053, 0.2502, 0.3593], ["Ga", 0.7553, 0.0095, 0.3558], ["Ga", 0.509, 0.7537, 0.3553], ["Ga", 0.7555, 0.5094, 0.3566], ["As", 0.125, 0.125, 0.311], ["As", 0.375, 0.375, 0.311], ["As", 0.125, 0.625, 0.311], ["As", 0.375, 0.875, 0.311], ["As", 0.625, 0.125, 0.311], ["As", 0.875, 0.375, 0.311], ["As", 0.625, 0.625, 0.311], ["As", 0.875, 0.875, 0.311], ["Ga", 0.0, 0.0, 0.2666], ["Ga", 0.25, 0.25, 0.2666], ["Ga", 0.0, 0.5, 0.2666], ["Ga", 0.25, 0.75, 0.2666], ["Ga", 0.5, 0.0, 0.2666], ["Ga", 0.75, 0.25, 0.2666], ["Ga", 0.5, 0.5, 0.2666], ["Ga", 0.75, 0.75, 0.2666], ["As", 0.125, 0.375, 0.2221], ["As", 0.375, 0.125, 0.2221], ["As", 0.125, 0.875, 0.2221], ["As", 0.375, 0.625, 0.2221], ["As", 0.625, 0.375, 0.2221], ["As", 0.875, 0.125, 0.2221], ["As", 0.625, 0.875, 0.2221], ["As", 0.875, 0.625, 0.2221], ["Ga", 0.0, 0.25, 0.1777], ["Ga", 0.25, 0.0, 0.1777], ["Ga", 0.0, 0.75, 0.1777], ["Ga", 0.25, 0.5, 0.1777], ["Ga", 0.5, 0.25, 0.1777], ["Ga", 0.75, 0.0, 0.1777], ["Ga", 0.5, 0.75, 0.1777], ["Ga", 0.75, 0.5, 0.1777], ["As", 0.125, 0.125, 0.1333], ["As", 0.375, 0.375, 0.1333], ["As", 0.125, 0.625, 0.1333], ["As", 0.375, 0.875, 0.1333], ["As", 0.625, 0.125, 0.1333], ["As", 0.875, 0.375, 0.1333], ["As", 0.625, 0.625, 0.1333], ["As", 0.875, 0.875, 0.1333], ["Ga", 0.9947, 0.0097, 0.0903], ["Ga", 0.2475, 0.2468, 0.0854], ["Ga", 0.0012, 0.5022, 0.0878], ["Ga", 0.2517, 0.7467, 0.0877], ["Ga", 0.4967, 0.0028, 0.0891], ["Ga", 0.7445, 0.2528, 0.0894], ["Ga", 0.4913, 0.5075, 0.0888], ["Ga", 0.7499, 0.7542, 0.09], ["As", 0.1105, 0.3734, 0.0397], ["As", 0.3855, 0.127, 0.0408], ["As", 0.1227, 0.8831, 0.0499], ["As", 0.3794, 0.6264, 0.0378], ["As", 0.6242, 0.3893, 0.0453], ["As", 0.8684, 0.1367, 0.0432], ["As", 0.6202, 0.8738, 0.0459], ["As", 0.886, 0.6442, 0.0457], ["Ga", 0.9382, 0.2957, 0.995], ["Ga", 0.2688, 0.9676, 0.0042], ["Ga", 0.9872, 0.794, 0.0008], ["Ga", 0.257, 0.4807, 0.9979], ["Ga", 0.4963, 0.2973, 0.9946], ["Ga", 0.7549, 0.9908, 0.0052], ["Ga", 0.5408, 0.7309, 0.9951], ["Ga", 0.7477, 0.5296, 0.0072], ["O", 0.3715, 0.714, 0.9035], ["Sc", 0.7688, 0.6833, 0.5592], ["O", 0.5386, 0.7591, 0.6581], ["Al", 0.0888, 0.6608, 0.8243], ["Sc", 0.4106, 0.8789, 0.9208], ["O", 0.916, 0.1919, 0.8418], ["O", 0.5954, 0.6902, 0.5648], ["Al", 0.8519, 0.9524, 0.9279], ["Al", 0.1776, 0.6304, 0.525], ["O", 0.0871, 0.4818, 0.581], ["O", 0.7518, 0.8536, 0.7991], ["Al", 0.2563, 0.838, 0.5994], ["Sc", 0.3053, 0.1837, 0.9511], ["O", 0.1062, 0.8837, 0.63], ["Al", 0.9009, 0.5875, 0.7765], ["O", 0.1827, 0.4951, 0.6601], ["O", 0.8022, 0.5167, 0.5405], ["O", 0.3953, 0.1888, 0.8482], ["O", 0.1586, 0.7148, 0.5735], ["O", 0.3942, 0.3808, 0.4691], ["O", 0.5414, 0.5679, 0.4896], ["O", 0.1392, 0.1058, 0.8484], ["Al", 0.9394, 0.1265, 0.5691], ["Al", 0.8356, 0.8794, 0.7472], ["Al", 0.7012, 0.6996, 0.7185], ["O", 0.5424, 0.4726, 0.8301], ["O", 0.5684, 0.9936, 0.6356], ["Al", 0.8682, 0.8348, 0.8359], ["Sc", 0.3673, 0.3859, 0.5351], ["Al", 0.4467, 0.0607, 0.6125], ["O", 0.5809, 0.34, 0.6482], ["Sc", 0.8574, 0.4235, 0.9144], ["O", 0.1805, 0.0572, 0.9642], ["O", 0.341, 0.3421, 0.9835], ["O", 0.2168, 0.8051, 0.7206], ["Al", 0.6938, 0.5287, 0.8472], ["O", 0.0639, 0.5525, 0.4986], ["O", 0.1976, 0.5445, 0.9496], ["O", 0.5985, 0.0341, 0.4935], ["Sc", 0.2731, 0.5622, 0.6047], ["O", 0.746, 0.7886, 0.5025], ["O", 0.8969, 0.4878, 0.7308], ["O", 0.6136, 0.1625, 0.8605], ["O", 0.9143, 0.2469, 0.9412], ["O", 0.562, 0.8148, 0.9457], ["Sc", 0.5781, 0.09, 0.9215], ["O", 0.9359, 0.408, 0.6451], ["O", 0.9081, 0.9078, 0.468], ["Al", 0.2798, 0.4825, 0.7029], ["O", 0.2724, 0.742, 0.6465], ["Al", 0.5009, 0.7091, 0.6069], ["Sc", 0.8321, 0.2631, 0.6416], ["O", 0.1637, 0.0106, 0.7783], ["O", 0.3212, 0.3829, 0.5952], ["Al", 0.1379, 0.9439, 0.8377], ["Sc", 0.5064, 0.338, 0.874], ["O", 0.3113, 0.5544, 0.5401], ["Al", 0.4979, 0.0706, 0.8394], ["Sc", 0.963, 0.4345, 0.5348], ["O", 0.2419, 0.2628, 0.512], ["Sc", 0.1236, 0.0748, 0.6329], ["O", 0.4009, 0.1736, 0.6478], ["O", 0.5933, 0.1129, 0.7258], ["O", 0.1152, 0.2433, 0.7656], ["Sc", 0.5722, 0.7922, 0.8042], ["Al", 0.1358, 0.7896, 0.6739], ["O", 0.5005, 0.9791, 0.7957], ["O", 0.7078, 0.3792, 0.8753], ["O", 0.3638, 0.1449, 0.7413], ["O", 0.2072, 0.2529, 0.9058], ["O", 0.8606, 0.8821, 0.9792], ["O", 0.3778, 0.4459, 0.8883], ["Al", 0.7391, 0.1541, 0.7386], ["Sc", 0.7425, 0.4113, 0.7407], ["O", 0.7141, 0.8579, 0.7071], ["O", 0.4309, 0.8434, 0.4705], ["O", 0.0676, 0.8069, 0.9502], ["Al", 0.5885, 0.9005, 0.6763], ["O", 0.3085, 0.9857, 0.6067], ["O", 0.7349, 0.25, 0.5889], ["Al", 0.3052, 0.2916, 0.6381], ["O", 0.1561, 0.0754, 0.6928], ["Sc", 0.6566, 0.4471, 0.5161], ["Sc", 0.4306, 0.6038, 0.8616], ["Sc", 0.9907, 0.1007, 0.7933], ["O", 0.7752, 0.2604, 0.7007], ["O", 0.3051, 0.8402, 0.9709], ["O", 0.1536, 0.2618, 0.6346], ["Al", 0.147, 0.3969, 0.7835], ["Al", 0.112, 0.9503, 0.9307], ["Sc", 0.8918, 0.57, 0.6716], ["O", 0.7018, 0.2811, 0.4966], ["O", 0.8401, 0.7045, 0.7426], ["O", 0.5861, 0.6827, 0.7549], ["O", 0.3882, 0.7742, 0.5754], ["Al", 0.8472, 0.9039, 0.519], ["O", 0.7028, 0.568, 0.688], ["O", 0.5258, 0.2599, 0.938], ["O", 0.8284, 0.0471, 0.5409], ["Sc", 0.4418, 0.7086, 0.5172], ["O", 0.1011, 0.1083, 0.4743], ["Al", 0.0845, 0.4022, 0.6287], ["Sc", 0.754, 0.2476, 0.8371], ["Sc", 0.2065, 0.708, 0.9241], ["Sc", 0.4926, 0.25, 0.6977], ["O", 0.0131, 0.3956, 0.8911], ["Al", 0.2442, 0.2192, 0.8511], ["O", 0.1984, 0.8992, 0.8882], ["O", 0.7266, 0.2632, 0.7786], ["O", 0.7753, 0.5122, 0.8002], ["O", 0.8102, 0.8475, 0.8896], ["O", 0.9826, 0.0247, 0.9163], ["O", 0.6584, 0.6271, 0.9734], ["Sc", 0.9973, 0.7472, 0.6041], ["O", 0.5199, 0.1555, 0.5749], ["O", 0.3629, 0.3667, 0.6829], ["Sc", 0.6937, 0.7189, 0.9132], ["O", 0.939, 0.1335, 0.6244], ["O", 0.9884, 0.8777, 0.7381], ["O", 0.7844, 0.5782, 0.8939], ["O", 0.8396, 0.0488, 0.7568], ["O", 0.8505, 0.4333, 0.9783], ["Sc", 0.5381, 0.5003, 0.6712], ["O", 0.2579, 0.7252, 0.4937], ["O", 0.8477, 0.6529, 0.6153], ["O", 0.2666, 0.459, 0.7564], ["O", 0.1614, 0.6168, 0.8702], ["O", 0.9027, 0.8169, 0.5594], ["O", 0.4173, 0.6787, 0.8064], ["O", 0.9784, 0.9461, 0.8294], ["O", 0.9011, 0.3978, 0.4704], ["O", 0.4196, 0.0523, 0.946], ["O", 0.0887, 0.074, 0.5643], ["Sc", 0.185, 0.4466, 0.8917], ["Al", 0.4706, 0.0335, 0.7454], ["O", 0.5417, 0.3878, 0.5563], ["Al", 0.1167, 0.1741, 0.5225], ["O", 0.5137, 0.9651, 0.8786], ["O", 0.1529, 0.7993, 0.8084], ["O", 0.468, 0.9084, 0.7139], ["O", 0.9357, 0.6977, 0.8228], ["Sc", 0.381, 0.7608, 0.6963], ["Al", 0.126, 0.8679, 0.7586], ["Al", 0.5842, 0.2874, 0.5962], ["O", 0.0244, 0.688, 0.6667], ["O", 0.0568, 0.5332, 0.7916], ["O", 0.9862, 0.2584, 0.5411], ["O", 0.5556, 0.4132, 0.7313], ["Al", 0.2064, 0.1293, 0.74], ["O", 0.4445, 0.5717, 0.6239], ["O", 0.6097, 0.6797, 0.8576], ["Sc", 0.667, 0.137, 0.533], ["Sc", 0.4651, 0.5423, 0.7684], ["Sc", 0.0198, 0.2037, 0.8939], ["O", 0.7295, 0.0376, 0.9481], ["O", 0.3968, 0.5892, 0.7093], ["O", 0.2018, 0.3588, 0.8333]]}, "structure_after_r2scan": {"lattice_angstrom": [[11.336, 0.0, 0.0], [0.0, 11.336, 0.0], [0.0, 0.0, 31.898]], "sites_fractional": [["Ga", 0.0033, 0.0038, 0.441], ["Ga", 0.2691, 0.2594, 0.4514], ["Ga", 0.9999, 0.4917, 0.4438], ["Ga", 0.2854, 0.7769, 0.4414], ["Ga", 0.5057, 0.9657, 0.4499], ["Ga", 0.7832, 0.2817, 0.4468], ["Ga", 0.4745, 0.4862, 0.4403], ["Ga", 0.7813, 0.7839, 0.4448], ["As", 0.1348, 0.3712, 0.4025], ["As", 0.3817, 0.1158, 0.4076], ["As", 0.1342, 0.8784, 0.4001], ["As", 0.3737, 0.6263, 0.3962], ["As", 0.6312, 0.38, 0.4015], ["As", 0.8732, 0.1313, 0.4007], ["As", 0.6345, 0.8737, 0.3984], ["As", 0.8819, 0.6309, 0.4029], ["Ga", 0.003, 0.2521, 0.3568], ["Ga", 0.2561, 0.0067, 0.3569], ["Ga", 0.0059, 0.7521, 0.3564], ["Ga", 0.2478, 0.4982, 0.3549], ["Ga", 0.5016, 0.2464, 0.3593], ["Ga", 0.7515, 0.0052, 0.3553], ["Ga", 0.5054, 0.7503, 0.3549], ["Ga", 0.752, 0.5055, 0.3566], ["As", 0.125, 0.125, 0.311], ["As", 0.375, 0.375, 0.311], ["As", 0.125, 0.625, 0.311], ["As", 0.375, 0.875, 0.311], ["As", 0.625, 0.125, 0.311], ["As", 0.875, 0.375, 0.311], ["As", 0.625, 0.625, 0.311], ["As", 0.875, 0.875, 0.311], ["Ga", 0.0, 0.0, 0.2666], ["Ga", 0.25, 0.25, 0.2666], ["Ga", 0.0, 0.5, 0.2666], ["Ga", 0.25, 0.75, 0.2666], ["Ga", 0.5, 0.0, 0.2666], ["Ga", 0.75, 0.25, 0.2666], ["Ga", 0.5, 0.5, 0.2666], ["Ga", 0.75, 0.75, 0.2666], ["As", 0.125, 0.375, 0.2221], ["As", 0.375, 0.125, 0.2221], ["As", 0.125, 0.875, 0.2221], ["As", 0.375, 0.625, 0.2221], ["As", 0.625, 0.375, 0.2221], ["As", 0.875, 0.125, 0.2221], ["As", 0.625, 0.875, 0.2221], ["As", 0.875, 0.625, 0.2221], ["Ga", 0.0, 0.25, 0.1777], ["Ga", 0.25, 0.0, 0.1777], ["Ga", 0.0, 0.75, 0.1777], ["Ga", 0.25, 0.5, 0.1777], ["Ga", 0.5, 0.25, 0.1777], ["Ga", 0.75, 0.0, 0.1777], ["Ga", 0.5, 0.75, 0.1777], ["Ga", 0.75, 0.5, 0.1777], ["As", 0.125, 0.125, 0.1333], ["As", 0.375, 0.375, 0.1333], ["As", 0.125, 0.625, 0.1333], ["As", 0.375, 0.875, 0.1333], ["As", 0.625, 0.125, 0.1333], ["As", 0.875, 0.375, 0.1333], ["As", 0.625, 0.625, 0.1333], ["As", 0.875, 0.875, 0.1333], ["Ga", 0.996, 0.0073, 0.0898], ["Ga", 0.2463, 0.2461, 0.085], ["Ga", 0.0022, 0.4988, 0.0879], ["Ga", 0.2529, 0.7439, 0.0873], ["Ga", 0.4973, 0.0008, 0.0887], ["Ga", 0.7448, 0.2506, 0.0887], ["Ga", 0.4922, 0.5041, 0.0878], ["Ga", 0.7505, 0.7524, 0.0901], ["As", 0.1051, 0.3655, 0.0391], ["As", 0.3786, 0.1183, 0.0395], ["As", 0.1178, 0.8744, 0.0491], ["As", 0.3749, 0.6188, 0.0363], ["As", 0.6181, 0.3783, 0.0435], ["As", 0.8654, 0.1285, 0.0423], ["As", 0.6166, 0.8665, 0.0456], ["As", 0.8815, 0.6354, 0.0458], ["Ga", 0.9307, 0.2842, 0.9933], ["Ga", 0.2599, 0.9562, 0.0016], ["Ga", 0.98, 0.782, 0.0005], ["Ga", 0.2504, 0.4696, 0.9963], ["Ga", 0.4851, 0.2815, 0.9938], ["Ga", 0.7504, 0.9816, 0.0043], ["Ga", 0.5398, 0.7182, 0.9955], ["Ga", 0.7447, 0.5178, 0.007], ["O", 0.3588, 0.6953, 0.9023], ["Sc", 0.7535, 0.6702, 0.5573], ["O", 0.5195, 0.7397, 0.6576], ["Al", 0.0712, 0.6392, 0.8231], ["Sc", 0.4009, 0.8585, 0.9205], ["O", 0.8994, 0.1723, 0.8408], ["O", 0.5798, 0.677, 0.5638], ["Al", 0.841, 0.9332, 0.9272], ["Al", 0.1681, 0.6178, 0.5231], ["O", 0.0707, 0.4665, 0.5802], ["O", 0.7349, 0.832, 0.798], ["Al", 0.2398, 0.8208, 0.5986], ["Sc", 0.2959, 0.1699, 0.9499], ["O", 0.0893, 0.8647, 0.6283], ["Al", 0.8829, 0.5655, 0.7754], ["O", 0.1665, 0.475, 0.6588], ["O", 0.7894, 0.5054, 0.5368], ["O", 0.3791, 0.1668, 0.848], ["O", 0.1445, 0.7004, 0.571], ["O", 0.3843, 0.3723, 0.4671], ["O", 0.5305, 0.5579, 0.489], ["O", 0.1227, 0.0853, 0.8466], ["Al", 0.9294, 0.1121, 0.5669], ["Al", 0.8184, 0.8573, 0.746], ["Al", 0.6827, 0.6789, 0.7179], ["O", 0.5266, 0.4522, 0.8286], ["O", 0.5501, 0.9719, 0.6343], ["Al", 0.8512, 0.8138, 0.835], ["Sc", 0.3553, 0.3718, 0.5339], ["Al", 0.4303, 0.0431, 0.6115], ["O", 0.5631, 0.3226, 0.647], ["Sc", 0.844, 0.406, 0.9135], ["O", 0.1699, 0.0431, 0.9617], ["O", 0.333, 0.3326, 0.9804], ["O", 0.1983, 0.7855, 0.7193], ["Al", 0.6773, 0.5083, 0.8463], ["O", 0.0536, 0.5401, 0.4975], ["O", 0.1859, 0.5277, 0.9477], ["O", 0.5903, 0.0249, 0.4917], ["Sc", 0.2569, 0.5439, 0.6038], ["O", 0.734, 0.7777, 0.5003], ["O", 0.8787, 0.4666, 0.7291], ["O", 0.5979, 0.1427, 0.8589], ["O", 0.8988, 0.231, 0.9401], ["O", 0.5528, 0.7988, 0.9452], ["Sc", 0.5657, 0.0706, 0.9208], ["O", 0.918, 0.389, 0.6431], ["O", 0.8985, 0.897, 0.4665], ["Al", 0.2615, 0.4623, 0.7023], ["O", 0.2548, 0.7233, 0.6452], ["Al", 0.4844, 0.6925, 0.6061], ["Sc", 0.8161, 0.2426, 0.6405], ["O", 0.1433, 0.9897, 0.7762], ["O", 0.3074, 0.3653, 0.5937], ["Al", 0.1195, 0.9232, 0.8363], ["Sc", 0.4919, 0.3162, 0.8734], ["O", 0.2982, 0.5394, 0.5393], ["Al", 0.4823, 0.0495, 0.8389], ["Sc", 0.95, 0.4215, 0.5333], ["O", 0.2306, 0.2523, 0.5097], ["Sc", 0.1098, 0.0562, 0.6313], ["O", 0.3845, 0.1561, 0.6467], ["O", 0.5747, 0.0925, 0.7249], ["O", 0.0947, 0.2226, 0.764], ["Sc", 0.5548, 0.7711, 0.8039], ["Al", 0.1166, 0.7713, 0.6728], ["O", 0.4822, 0.9579, 0.795], ["O", 0.6913, 0.3602, 0.8745], ["O", 0.3448, 0.1249, 0.7402], ["O", 0.1915, 0.2336, 0.9048], ["O", 0.8528, 0.8696, 0.9791], ["O", 0.362, 0.4241, 0.8864], ["Al", 0.7214, 0.1319, 0.7376], ["Sc", 0.7253, 0.3889, 0.7395], ["O", 0.696, 0.8366, 0.7059], ["O", 0.4218, 0.8343, 0.4691], ["O", 0.0544, 0.7899, 0.9487], ["Al", 0.5697, 0.881, 0.6758], ["O", 0.2912, 0.969, 0.6053], ["O", 0.7186, 0.2338, 0.5878], ["Al", 0.2891, 0.2743, 0.6367], ["O", 0.1404, 0.0576, 0.6909], ["Sc", 0.6436, 0.4327, 0.5144], ["Sc", 0.414, 0.5827, 0.8608], ["Sc", 0.9724, 0.0815, 0.7927], ["O", 0.7562, 0.238, 0.6993], ["O", 0.2868, 0.8264, 0.9678], ["O", 0.138, 0.2444, 0.632], ["Al", 0.1284, 0.3749, 0.7827], ["Al", 0.1012, 0.933, 0.9296], ["Sc", 0.8737, 0.5512, 0.6701], ["O", 0.6945, 0.2682, 0.4953], ["O", 0.8218, 0.6824, 0.7414], ["O", 0.5681, 0.6614, 0.7542], ["O", 0.3726, 0.7587, 0.5746], ["Al", 0.8363, 0.8905, 0.5178], ["O", 0.6846, 0.55, 0.6861], ["O", 0.5125, 0.2412, 0.9365], ["O", 0.8178, 0.0338, 0.539], ["Sc", 0.431, 0.6962, 0.5166], ["O", 0.0928, 0.101, 0.4713], ["Al", 0.0672, 0.3842, 0.6276], ["Sc", 0.7381, 0.2295, 0.8362], ["Sc", 0.1928, 0.6914, 0.9225], ["Sc", 0.4753, 0.2318, 0.6973], ["O", 0.9981, 0.3765, 0.8891], ["Al", 0.228, 0.1983, 0.8505], ["O", 0.1809, 0.8788, 0.8859], ["O", 0.7111, 0.241, 0.7773], ["O", 0.7576, 0.4896, 0.7988], ["O", 0.7977, 0.8278, 0.8889], ["O", 0.9708, 0.0062, 0.9147], ["O", 0.6549, 0.614, 0.9727], ["Sc", 0.9823, 0.7259, 0.6023], ["O", 0.5041, 0.1384, 0.574], ["O", 0.3463, 0.3489, 0.6815], ["Sc", 0.6815, 0.6995, 0.9122], ["O", 0.925, 0.1165, 0.622], ["O", 0.9703, 0.8543, 0.7343], ["O", 0.7693, 0.559, 0.8918], ["O", 0.8231, 0.0266, 0.7551], ["O", 0.8477, 0.4237, 0.9771], ["Sc", 0.5195, 0.4823, 0.6701], ["O", 0.2508, 0.7079, 0.491], ["O", 0.8321, 0.6333, 0.6128], ["O", 0.248, 0.4361, 0.7553], ["O", 0.1484, 0.5967, 0.8683], ["O", 0.8887, 0.8013, 0.558], ["O", 0.4011, 0.6579, 0.8055], ["O", 0.9604, 0.9252, 0.8274], ["O", 0.8959, 0.3855, 0.4679], ["O", 0.4063, 0.0338, 0.9446], ["O", 0.0774, 0.0595, 0.5613], ["Sc", 0.17, 0.4274, 0.891], ["Al", 0.4518, 0.0137, 0.7449], ["O", 0.5294, 0.3695, 0.5543], ["Al", 0.106, 0.1621, 0.5205], ["O", 0.5024, 0.944, 0.8776], ["O", 0.1331, 0.7784, 0.8066], ["O", 0.4489, 0.8893, 0.713], ["O", 0.9181, 0.6766, 0.8213], ["Sc", 0.3623, 0.7409, 0.6958], ["Al", 0.1056, 0.8467, 0.7571], ["Al", 0.5673, 0.2703, 0.5953], ["O", 0.0081, 0.6671, 0.6643], ["O", 0.0383, 0.5114, 0.7903], ["O", 0.974, 0.2446, 0.5388], ["O", 0.5385, 0.3929, 0.73], ["Al", 0.1874, 0.1092, 0.7388], ["O", 0.4291, 0.554, 0.6219], ["O", 0.5935, 0.659, 0.8566], ["Sc", 0.6565, 0.1247, 0.5325], ["Sc", 0.4487, 0.5211, 0.7679], ["Sc", 0.0045, 0.1846, 0.8931], ["O", 0.7194, 0.0212, 0.9466], ["O", 0.3784, 0.5689, 0.7085], ["O", 0.1844, 0.3364, 0.8321]]}, "definitions": "The barrier for holes is the channel's valence edge less the insulator's, and that for electrons is the insulator's conduction edge less the channel's. By our own rule, the glass's valence edge passes over one filled level for every 20 anions, which in oxides usually puts it 0.2 to 0.7 eV under the highest, and with nitrogen can put it further. Its conduction edge passes over up to as many empty levels that are spread over fewer than ten atoms.", "run_times": ["r²SCAN and HSE06 on the channel's crystal in our DFT code (8 atoms): 46 s on 16 vCPUs (Intel Xeon).", "melt, quench and vibrations of the glass with PET-MAD, 6 runs (115 atoms): 2,733 to 3,621 s each on 4 vCPUs (AMD EPYC).", "r²SCAN relaxation of the glass in our DFT code, 6 runs (115 atoms): 91 to 997 s each on 16 vCPUs (AMD EPYC, Intel Xeon).", "levels of the glass in our DFT code, once with HSE06 and twice with dielectric-dependent PBE0, 6 runs (115 atoms): 231 to 349 s each on 16 vCPUs (AMD EPYC, Intel Xeon).", "melt and quench of the insulator on the channel with PET-MAD, 10 runs (245 atoms): 588 to 1,411 s each on 16 vCPUs (AMD EPYC, Intel Xeon).", "r²SCAN relaxation of the stack in our DFT code, 10 runs (245 atoms): 208 to 776 s each on 16 vCPUs (AMD EPYC, Intel Xeon)."]}